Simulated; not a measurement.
{"formula": "ZrMnFe", "space_group": "Imma", "property": "electric field gradients and quadrupole couplings", "method": {"name": "r²SCAN", "program": "dft", "known_error": "In our tests on 74 crystals, none a known magnet or with a U, 83 quadrupole couplings lay typically 10% from the measured ones, but small ones can be far off, and in four salts with nearly degenerate d orbitals Fe's Mössbauer splittings were mostly 1.6 to 3 times too large."}, "notes": ["The gradients are for atoms at rest. Vzz is the tensor's principal value of largest size. A coupling is the size of eQVzz/h, for the isotope's tabulated quadrupole moment Q (Stone, IAEA, INDC(NDS)-0833, 2021).", "The gradients are those of the magnetic state, whose order, uneven filling of the orbitals or slight distortion can give a site a gradient or an asymmetry that the structure's symmetry forbids. Where it makes a site's atoms differ, the largest is given. An NQR line leaves out the hyperfine field of that order, which would split it.", "The remaining notes are on the crystal's structure and ground state.", "r²SCAN puts the magnetic metals Cr, Fe and Co too low in energy beside many of their compounds, so one that has been made can seem unstable, most of all where that element is among its competing phases.", "r²SCAN can give a metal moments that are too large, or that the real one lacks, and can choose the wrong order."], "caution": "Some of these results are doubtful; see the notes after them.", "structure": {"cell": {"a": 4.976, "b": 5.187, "c": 7.127}, "sites": [["Zr", "4e", 0, 0.25, 0.6235], ["Mn", "4a", 0, 0, 0], ["Fe", "4c", 0.25, 0.25, 0.25]], "relaxed_in": "r²SCAN", "starting_structure": "a calculated one from the Alexandria database"}, "values": {"sites": {"Zr": {"Vzz_1e21_V_per_m2": -0.47, "asymmetry": 0.62, "isotope": "91Zr", "quadrupole_coupling_size_MHz": 2.0, "highest_NQR_line_MHz": 0.563}, "Mn": {"Vzz_1e21_V_per_m2": -3.59, "asymmetry": 0.05, "Vzz_axis": "at 33° to its shortest bond (to Fe)", "isotope": "55Mn", "quadrupole_coupling_size_MHz": 28.6, "highest_NQR_line_MHz": 8.59}, "Fe": {"Vzz_1e21_V_per_m2": -4.05, "asymmetry": 0.13}}}, "ground_state": {"method": "r²SCAN", "program": "dft", "energy_above_hull_meV_per_atom": 53, "magnetic_order": "ferrimagnetic"}, "notes_on_the_results": {"notes": ["Among the atoms of Mn, Vzz lies along 2 different directions.", "By Löwdin's projections, Mn's d orbitals hold 5.80 electrons, and dxy + dx²−y² − (dxz + dyz)/2 − dz² is −0.07, with z along the axis of Vzz. These counts move charge from anions to cations, so they compare only between sites with like neighbours, and to about 0.03 electron. A positive imbalance makes Vzz more positive, but uneven p orbitals, which aren't counted, often outweigh it.", "At Zr and Fe, a coarser mesh of k-points may change the gradient by up to a quarter, or by 0.04 × 10²¹ V/m² where it is small.", "The remaining notes are on the crystal's structure and ground state.", "Another structure of this formula, one from the Materials Project in space group Amm2, lies 11 meV per atom below the crystal."]}, "run_times": {"this_property": ["r²SCAN single point with electric field gradients, 2 runs (6 atoms, spin-polarised): 47 s (2,025 k-points) and 70 s (4,608 k-points) on 16 vCPUs (Intel Xeon).", "r²SCAN single point (6 atoms, 10×10×10 k-mesh, spin-polarised): 55 s on 4 vCPUs (AMD EPYC).", "Together these used 35 vCPU-minutes."]}}